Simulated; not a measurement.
{"fragment": "EtCp", "formula": "C7H9", "covered_by": "(EtCp)*, 2 in the cell, or 1.3 a nm²", "abbreviations": {"EtCp": "ethylcyclopentadienyl, C7H9"}, "face": "NiSi(111)", "about": "Part of a network of reactions for the thermal atomic layer deposition of NiSi on itself. The slab was cut from the crystal at rev-vdW-DF2's lattice (a = 5.156, b = 3.364, c = 5.600 Å), and is 8.2 Å thick, with its lowest 57% of atoms held and Ni and Si outermost. In rev-vdW-DF2 it had the lowest surface energy, by only 1 to 3%, of 39 endings of 9 low-index faces that aren't polar, each in its smallest cell, at chemical potentials midway between those of the film's equilibria with its two neighbouring solids. In rev-vdW-DF2's tests of this slab with Cl, CO and an adatom, a finer k-mesh than the energies' moved an energy of adsorption by up to 0.01 eV (0.8%), a wider cell (where the site was the same) by 0.009 eV (0.7%), and more held layers by 0.03 eV (2.3%), where the percentages are of those energies' mean size.", "method": "Plane-wave PAW DFT in our DFT code. rev-vdW-DF2 made the structures and vibrations, from starts that learned potentials proposed, and r²SCAN+rVV10, optB88-vdW and RPBE are single points on those structures. optB88-vdW is close kin to rev-vdW-DF2, so their agreement shows little. RPBE has no dispersion, so it binds large fragments too weakly, to the slab and to each other. A star marks what is adsorbed. Energies are electronic, with no zero-point energy unless they say so. PET-MAD ran with D3 dispersion. The slab is Ni56Si64, with its lowest 68 atoms held, in a cell of 1.54 nm² by 27.5 Å, with a dipole correction. Its k-mesh is 2×2 shifted for structures and 3×3 shifted for energies, which are extrapolated from a Gaussian smearing of 0.2 eV. Each energy had a search for lower electronic states. rev-vdW-DF2's also tested for a magnet, and the other methods have spin only where it found one. In a bond or a structure the slab's atoms are marked (s) and the layer's (l), and z is from the slab's highest atom under the layer alone. Atoms count as bonded within 1.22 times the sum of their covalent radii plus 0.1 Å, and hollows of different stacking aren't told apart. Wavenumbers are with the slab held still, so by the reduced mass the stretch of a bond to one of its atoms is too low, by up to about half where that atom is much the lighter. The layer is held still too, so the stretch of a heavy atom's bond to one of its light atoms can be several times too low. The layer's copies are spectators, and whatever the equation names is added to them. Every structure has that same count, which stay whole on the slab but are arranged anew, and its energy is taken against the layer alone, as its own search arranged it, which needn't be the lowest way. What is added can squeeze the spectators into the rest of a small cell, which can cost more than on a wide face at this coverage. Only a metal atom that is added, bare or in a complex, may bond to spectators, and not if one of its ligands is their like. Any other bond to one counts as another species, and so as another step. Whether such a layer would form, or last at a process's temperature, isn't tested here.", "the_layer_alone_in_rev-vdW-DF2": {"copies_by_their_bonds": {"C to 1 Si (×3)": 2}}, "known_errors": ["Against 9 binding energies of H, O and small molecules on Ru, Rh and Ir, derived from measurements, the mean absolute error was 0.33 eV (29% of the mean size) in rev-vdW-DF2, 0.49 (43%) in r²SCAN+rVV10, 0.33 (29%) in optB88-vdW and 0.29 (25%) in RPBE. In rev-vdW-DF2, all of them were too strong. RPBE's error is mostly that of NH₃ and two alkanes, which it binds too weakly or not at all. In rev-vdW-DF2, 7 differences between them of over 0.2 eV (0.61 on average) were 25% off, and 100% had the right sign. So rev-vdW-DF2 missed our pass mark (0.2 eV and 25%, with differences under 50% off and 85% right in sign). Trends between faces are barely tested. No measured case had a halogen, a precursor or a large ligand, or was on Mo or a compound.", "That check is of clean faces. Among spectators only two values were checked, water's binding among O on Ru and CO's barrier to burning among O on Rh (with 0.44 of a layer, against the measured 0.5), and the mean absolute error was 0.18 eV (20% of the mean size) in rev-vdW-DF2, 0.33 (37%) in r²SCAN+rVV10, 0.18 (21%) in optB88-vdW and 0.27 (30%) in RPBE. These are too few for a pass.", "A lower arrangement may exist. A fragment that is no step's reactant has seldom had such a start.", "Of 161 random states and tops on covered faces, a search twice as long from another seed found one lower by over 0.1 eV for 29 (18%), by 1.12 eV at most, and only a higher one for 25. It found one for 1 of the 2 that had none.", "In 14 random cases with no spin in the narrower cells, VASP's r²SCAN+rVV10 gave the saddles' heights over their two ends within 0.008 eV of this program's on average (1.0% of their mean size), and 0.04 eV at worst."], "search": "The learned potential PET-MAD relaxed 64 starts, and then 32 changes to the lowest. Some were set aside, as it bonded to a spectator (1 start). Another learned potential relaxed the lowest again. DFT relaxed 4 of the proposed structures.", "reaction": "7 CH4(g) → (EtCp)* + 9.5 H2(g)", "its_energy_eV": {"covered": {"rev-vdW-DF2": 5.35, "r²SCAN+rVV10": 6.05, "optB88-vdW": 5.21, "RPBE": 7.56, "range": "2.35 eV, 39% of their mean size (0.84 eV without RPBE)", "signs": "agree"}, "clean": {"rev-vdW-DF2": 5.17, "r²SCAN+rVV10": 5.8, "optB88-vdW": 5.16, "RPBE": 7.43}}, "rise_from_the_clean_face_eV": {"rev-vdW-DF2": 0.18, "r²SCAN+rVV10": 0.25, "optB88-vdW": 0.05, "RPBE": 0.14, "range": "0.20 eV, 129% of their mean size (0.20 eV without RPBE)", "signs": "agree"}, "in_rev-vdW-DF2": {"bonded": "C to 1 Si (×3)", "bonded_on_the_clean_face": "C to 1 Si (×3)", "bonds_to_the_slab_Å": {"C11–Si(s)": [1.96], "C13–Si(s)": [1.94], "C15–Si(s)": [1.95]}, "own_bonds_Å": {"C1–C5": 1.53, "C5–C8": 1.5, "C8–C9": 1.35, "C9–C11": 1.5, "C11–C13": 1.55, "C8–C15": 1.51, "C13–C15": 1.55}, "bader_charge_e": -1.73, "bader_charges_e": {"C1": 0.03, "C5": 0.05, "C8": -0.04, "C9": -0.07, "C11": -0.56, "C13": -0.58, "C15": -0.58}, "work_function_eV": {"the_layer_alone": 3.91, "with_it": 3.84}, "to_the_nearest_spectators_Å": ["H3–H(l) 2.00", "H12–H(l) 2.27"], "structure_Å": "C1 0.00 0.00 4.32; H2 -0.63 0.44 5.11; H3 -0.55 -0.84 3.89; H4 0.91 -0.41 4.79; C5 0.36 1.05 3.27; H6 0.96 1.85 3.73; H7 1.03 0.60 2.50; C8 -0.80 1.68 2.57; C9 -2.09 1.27 2.49; H10 -2.49 0.36 2.94; C11 -2.93 2.18 1.64; H12 -3.93 2.40 2.05; C13 -2.04 3.45 1.50; H14 -2.29 4.19 2.28; C15 -0.59 2.92 1.73; H16 0.07 3.67 2.20; Si(s) -3.09 1.40 -0.15; Si(s) -2.38 4.26 -0.23; Si(s) 0.13 2.41 -0.01; H(l) -1.05 -1.92 2.27; H(l) -5.71 3.79 2.33"}, "notes": ["Some of the clean face's values are from a cell of another width."], "run_times": ["a search for a fragment's layers with the learned potential PET-MAD (200 atoms): 2,948 s on 16 vCPUs (AMD EPYC).", "anneals by molecular dynamics, and relaxations with a learned potential, and not DFT (152 atoms): 121 s on one shared H100.", "relaxations with a learned potential, and not DFT, 2 runs (152 to 168 atoms): 2 to 3 s each on one shared H100.", "rev-vdW-DF2 relaxation of a slab in our DFT code, 8 runs (152 to 168 atoms): 297 to 1,458 s each on 16 vCPUs (AMD EPYC, Intel Xeon).", "rev-vdW-DF2 single point on a slab in our DFT code, with a search for lower electronic states, 3 runs (152 to 168 atoms): 100 to 2,949 s each on 16 vCPUs (AMD EPYC, Intel Xeon).", "a search for a fragment's poses with the learned potential PET-MAD (136 atoms): 1,037 s on 16 vCPUs (AMD EPYC).", "a search for a fragment's poses among spectators with the learned potential PET-MAD (168 atoms): 1,250 s on 16 vCPUs (Intel Xeon).", "r²SCAN+rVV10 single point on a slab in our DFT code, with a search for lower electronic states, 2 runs (152 to 168 atoms): 288 to 411 s each on 16 vCPUs (AMD EPYC).", "optB88-vdW single point on a slab in our DFT code, with a search for lower electronic states, 2 runs (152 to 168 atoms): 143 to 184 s each on 16 vCPUs (AMD EPYC, Intel Xeon).", "RPBE single point on a slab in our DFT code, with a search for lower electronic states, 2 runs (152 to 168 atoms): 83 to 148 s each on 16 vCPUs (AMD EPYC).", "rev-vdW-DF2 force constants of an adsorbate by finite differences in our DFT code, 3 runs (168 atoms): 835 to 1,670 s each on 16 vCPUs (AMD EPYC, Intel Xeon)."]}